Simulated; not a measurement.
{"formula": "Cu2ZnSiS4", "space_group": "Pmn2_1", "property": "relaxed structure and ground state", "method": {"name": "MS2", "program": "VASP 6.6.1", "in_general": "The crystal is relaxed with density functional theory in VASP, a plane-wave PAW code, using MS2, a meta-GGA functional, with spin. DFT starts from a learned potential's guess (PET-MAD or PET-OMat) where that lies near the starting structure, and from the starting structure too where the guess goes far. A few collinear magnetic orders are tried wherever a moment survives, and the relaxation keeps the starting symmetry unless such an order lowers it. All this is at 0 K, for perfectly ordered crystals, without zero-point energy, spin–orbit coupling, a Hubbard U or long-range dispersion forces. VASP gives the energies, forces and stresses, and our own optimiser moves the atoms and the cell, with the stress corrected for the finite cutoff. In our tests, runs on one structure settled in states up to 0.17 eV per atom apart, and volumes were up to 8% too small."}, "values": {"volume_Å3_per_atom": 17.85, "density_g_per_cm3": 4.06, "formation_energy_eV_per_atom": -0.519, "band_gap_eV": 1.71, "least_direct_gap_eV": 1.71, "magnetic_order": "none"}, "structure": {"cell": {"a": 7.295, "b": 6.404, "c": 6.115}, "sites": [["Cu", "4b", 0.2474, 0.1738, 0], ["Zn", "2a", 0, 0.3489, 0.4887], ["Si", "2a", 0, 0.6713, 0.9877], ["S", "2a", 0, 0.3575, 0.871], ["S", "2a", 0, 0.6798, 0.3379], ["S", "4b", 0.2374, 0.8348, 0.8711]], "relaxed_in": "MS2", "starting_structure": "a measured one from the Crystallography Open Database", "before_relaxation": {"space_group": "Pmn2_1", "cell": {"a": 7.437, "b": 6.4, "c": 6.139}, "sites": [["Cu", "4b", 0.2474, 0.1743, 0], ["Zn", "2a", 0, 0.3475, 0.496], ["Si", "2a", 0, 0.6743, 0.9921], ["S", "2a", 0, 0.3611, 0.874], ["S", "2a", 0, 0.6784, 0.3411], ["S", "4b", 0.2373, 0.8276, 0.8783]]}}, "measured": ["Measured at an unlisted temperature: a = 7.437 Å, b = 6.400 Å and c = 6.139 Å (Rosmus and Aitken, Acta Crystallographica E, 2011; COD 2229829). The relaxed volume is 2.2% smaller. In the measured cell, the relaxed fractional coordinates put every atom within 0.05 Å of its measured place."], "notes_on_the_results": {"notes": ["Relaxed Cu₂ZnSiS₄: space group Pmn2_1, 16 atoms in the primitive cell, 17.85 Å³ per atom, 4.06 g/cm³", "Neighbours: Cu has 4 S (1 at 2.27, 2 at 2.29 and 1 at 2.31 Å) [CuS₄ tetrahedron, angles 105 to 114°]. Zn has 4 S (1 at 2.31, 1 at 2.34 and 2 at 2.36 Å) [ZnS₄ tetrahedron]. Si has 4 S (1 at 2.13, 1 at 2.14 and 2 at 2.15 Å) [SiS₄ tetrahedron]. S1 has 1 Si at 2.13 Å, 2 Cu at 2.29 Å and 1 Zn at 2.34 Å. S2 has 1 Si at 2.14 Å, 2 Cu at 2.29 Å and 1 Zn at 2.31 Å. S3 has 1 Si at 2.15 Å, 2 Cu at 2.27 and 2.31 Å and 1 Zn at 2.36 Å. The shortest Cu–Zn distance is 3.57 Å, Cu–Cu 3.61 Å, Cu–Si 3.64 Å and Zn–Si 3.65 Å.", "Formation energy: −0.519 eV per atom, from fcc Cu (space group Fm-3m), hcp Zn (space group P6_3/mmc), Si (space group Fd-3m) and orthorhombic S₈ (space group Fddd).", "Magnetism: no moments survive from a start with parallel spins.", "Band gap (MS2): 1.71 eV, direct, at Γ."]}, "run_times": {"this_calculation": ["VASP, MS2 single point (16 atoms, 3×3×3 k-mesh, spin-polarised, light settings): 4.2 min on 4 vCPUs (AMD EPYC).", "VASP, MS2 single point (16 atoms, 72 k-points): 3.4 min on 16 vCPUs (AMD EPYC).", "The learned potential PET-OMat, finite-difference Hessian to precondition DFT's relaxation (16 atoms): 9 s on 4 vCPUs (Intel Xeon).", "VASP, MS2 relaxation (16 atoms, 3×3×3 k-mesh, 3 steps): 4.0 min on 16 vCPUs (Intel Xeon).", "VASP, MS2 single point with band energies (16 atoms, 36 k-points, bands at 76 k-points): 8.4 min on 16 vCPUs (AMD EPYC).", "Together these used 4.5 vCPU-hours."]}}